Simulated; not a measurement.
{"formula": "Cr5Te2Se6", "space_group": "C2/m", "property": "Bader charges", "method": {"name": "r²SCAN, with Bader's analysis of the density", "program": "our DFT code", "known_error": "In our tests on over 100 crystals, our DFT code's and VASP's mean charges of an element differed by 0.01 e in the median, and by about 0.3 e at most, in perchlorates, where our DFT code's match a calculation with all the electrons."}, "notes": ["Sites are numbered by element in the order of the structure's list, and are given only where an element's atoms differ by 0.05 e or more.", "A Bader charge is not an oxidation state: in a salt it's usually smaller, and in an alloy it also counts how the atoms share the space.", "Our own script averages the atoms' charges, and gives any maximum of the density on a bond between two like atoms of a non-metal or metalloid to those atoms.", "Electrons between the atoms, as in an electride, count as an atom's unless the density has a maximum there.", "The values leave out spin–orbit coupling.", "The remaining notes are on the crystal's structure and ground state.", "Without a U, r²SCAN can turn an insulating sulfide or selenide with moments into a metal, as r²SCAN did GaV₄S₈ in our tests, though most such metals had no gap in HSE06 either.", "r²SCAN can give a metal moments that are too large, or that the real one lacks, and can choose the wrong order.", "r²SCAN's large moments on Cr made several metals' volumes over 5% too large in our tests."], "values": {"mean_charges_e": {"Cr": 1.17, "Te": -0.54, "Se": -0.8}, "charges_of_unlike_sites_e": {"Se1": -0.71, "Se2": -0.84}, "mean_basin_volumes_Å3": {"Cr": 11.0, "Te": 32.4, "Se": 27.4}}, "structure": {"cell": {"a": 11.977, "b": 7.338, "c": 8.643, "beta": 131.47}, "sites": [["Cr", "2a", 0, 0, 0], ["Cr", "4h", 0, 0.2167, 0.5], ["Cr", "4i", 0.2578, 0, 0.9873], ["Te", "4i", 0.2994, 0, 0.345], ["Se", "4i", 0.2073, 0, 0.6603], ["Se", "8j", 0.0548, 0.2384, 0.8409]], "relaxed_in": "r²SCAN", "starting_structure": "a calculated one from the Open Quantum Materials Database"}, "ground_state": {"method": "r²SCAN", "program": "our DFT code", "energy_above_hull_meV_per_atom": 21, "magnetic_order": "ferromagnetic"}, "run_times": {"this_property": ["Our DFT code, r²SCAN single point with Bader charges (13 atoms, 360 k-points, spin-polarised): 63 s on 16 vCPUs (AMD EPYC)."]}}